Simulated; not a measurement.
{"material": "amorphous SiO₂/largely crystalline HfO₂ with an oxide layer of 50% Be and 50% Ce", "family": "dipole layers between amorphous silica and largely crystalline hafnia", "design": {"dopant": "Be", "codopant": "Ce", "share": 50}, "added_cations_1e14_per_cm2": {"Be": 3.63, "Ce": 3.63}, "method": "Learned potentials made this structure. NEP89 quenched the two films, and PET-MAD relaxed them, and then, with every mass set to 25 u, melted the middle of the stack at 5000 K, held it at 3200 K for 4.5 ps, cooled it to 1400 K in 9 ps and then to 100 K, and relaxed it. r²SCAN at 500 eV (PAW, Γ point, dipole correction) then relaxed it for up to 12 steps, towards 0.12 eV/Å. Atoms tagged 0 stayed where the potentials put them, and those tagged 2 moved as one body. The undoped stacks' and crystalline oxides' values were calculated beforehand in the DFT code, with the same PAW files. A threshold shift is the vacuum step of a blank, which is the same stack with a layer of HfO₂, less this stack's.", "check_against_measurements": "This method missed its check: for six elements, differences between mean shifts were 0.32 V off, where 0.25 was allowed and predicting no change gives 0.44. That supports a large change's direction, and not its size. The other quantities are unchecked. No measured shift was compared for Be. No measured shift was compared for Ce.", "limits": "There is no silicon channel, gate metal or fixed charge, and the layer was put at the interface by hand. The potentials have no explicit long-range electrostatics. PET-MAD's energies favour large dipoles more than r²SCAN's do, so it probably exaggerates differences between layers. The slab's free faces can set its gap. The melt's height is fixed by an assumed volume for each oxide, which the added thickness mostly repeats.", "note": "This is one small glass. Its step scatters from glass to glass by 0.6 to 1.2 V, depending on the layer, so only the mean of many is a prediction. A state's shares are as the DFT code divides it among the atoms, and another division would give other shares.", "zero_of_the_shifts": "The blank only adds HfO₂ to HfO₂, which should shift nothing, yet its vacuum step lies 0.26 ± 0.05 V from that of the stack with no layer, for an unknown cause. So the zero of these shifts is unsure by about that much, and those from the blank were mostly more negative than the measured ones.", "threshold_shift_of_all_cells_V": {"mean": -0.338, "standard_error": 0.061, "cells": 125, "mean_from_the_stack_with_no_layer": -0.088}, "r2SCAN": {"vacuum_step_hafnia_less_silica_eV": -1.074, "slab_gap_eV": 0.863, "highest_filled_state_shares": {"O": 0.95, "Si": 0.0, "Hf": 0.05, "Be": 0.0, "Ce": 0.0}, "lowest_empty_state_shares": {"O": 0.04, "Si": 0.0, "Hf": 0.0, "Be": 0.0, "Ce": 0.96}, "threshold_shift_V": -0.51, "largest_force_left_eV_per_angstrom": 0.061, "dopants": {"Be": {"effective_coordination_number": 3.18, "oxygen_bond_angstrom": 1.569, "share_of_its_oxygens_on_Si": 0.5, "share_of_its_oxygens_on_Hf": 0.33}, "Ce": {"effective_coordination_number": 5.68, "oxygen_bond_angstrom": 2.307, "share_of_its_oxygens_on_Si": 0.55, "share_of_its_oxygens_on_Hf": 0.65}}, "Si_O_Si_bridges": 38, "oxygens_on_one_Si": 20, "O_O_bonds": 0}, "structure_from_the_learned_potentials": {"cell_angstrom": [10.5, 10.5, 28.0], "elements": "O O Si O O O O Si O O O Si O O O Si O Si Si O O O O O O O Si O Si Si O O O Si O O Si O Si O Si O O O O Si O O Si O Si O O O O Si O O Si O O Si Si O O Si Si O Si Si O O O Hf O Hf O Hf Hf Hf Hf Hf O O O O O Hf O O O O O O O Hf O Hf O Hf O Hf O O Hf O Hf O Hf O O O Hf O O O O Hf O O O O O Hf O Hf Hf O O O Hf O Hf O O O O Hf O Hf O O O O O Be Ce O Be O O Be Ce O Ce Ce O O Be O O O O O", "tags": "01110110011110011111010011011001010100000110011000001100011110110000110111122212122222121112121122212221112212111122212212121121121111112222212111111111111111111111", "positions_angstrom": [[8.967, 6.445, 8.049], [0.068, 3.832, 12.26], [7.215, 7.954, 18.496], [4.97, 7.097, 9.306], [9.405, 0.626, 7.935], [7.94, 3.146, 12.466], [8.949, 5.078, 10.131], [9.169, 3.607, 6.18], [5.308, 5.463, 5.221], [5.89, 7.971, 17.582], [0.935, 7.731, 16.324], [8.164, 7.169, 13.773], [5.658, 0.281, 16.567], [7.286, 8.563, 7.813], [1.901, 3.538, 7.462], [1.409, 3.088, 11.735], [9.106, 0.136, 10.696], [2.05, 4.347, 8.864], [9.952, 10.324, 9.32], [3.259, 9.196, 9.592], [4.008, 9.13, 7.302], [3.639, 4.758, 9.095], [6.119, 5.39, 7.654], [0.86, 5.498, 8.722], [5.708, 8.172, 15.049], [8.667, 6.473, 12.381], [3.455, 10.267, 8.297], [4.311, 0.205, 14.291], [4.572, 8.378, 10.264], [6.698, 5.622, 6.102], [3.082, 10.198, 5.14], [1.027, 10.495, 9.811], [2.336, 0.606, 7.473], [1.9, 0.23, 11.232], [7.866, 4.524, 5.755], [1.034, 1.513, 11.81], [9.377, 0.523, 6.308], [7.292, 7.122, 5.746], [1.704, 3.716, 5.859], [3.676, 7.601, 5.006], [1.979, 0.696, 5.878], [5.585, 9.67, 10.511], [9.431, 7.427, 14.749], [3.804, 6.419, 7.186], [4.608, 0.813, 8.82], [6.542, 2.267, 12.391], [6.93, 0.847, 13.122], [8.884, 2.026, 5.856], [8.414, 7.812, 8.723], [9.402, 3.874, 7.765], [4.685, 5.792, 8.377], [0.396, 0.261, 5.731], [1.685, 3.486, 10.177], [9.314, 4.443, 14.506], [2.661, 4.949, 5.296], [9.754, 5.168, 8.67], [0.123, 4.007, 5.498], [1.748, 9.65, 12.426], [3.118, 5.939, 13.958], [6.388, 5.619, 11.349], [7.792, 7.458, 10.152], [7.172, 8.71, 6.179], [9.371, 3.392, 13.256], [5.996, 1.791, 10.906], [8.358, 9.813, 5.81], [4.127, 9.036, 5.685], [3.829, 6.07, 5.603], [2.122, 2.226, 5.302], [7.9, 6.058, 10.996], [4.942, 0.664, 10.407], [5.762, 9.239, 5.513], [9.713, 8.771, 8.911], [5.266, 3.091, 12.965], [7.193, 1.639, 16.758], [1.535, 5.664, 13.99], [3.836, 9.234, 21.459], [0.335, 5.352, 22.939], [2.084, 1.397, 22.562], [6.201, 9.944, 14.613], [7.332, 3.99, 21.469], [5.859, 4.661, 18.807], [2.085, 6.649, 22.567], [9.075, 5.4, 20.988], [7.337, 7.797, 22.994], [9.072, 0.149, 20.976], [0.334, 7.795, 22.99], [0.628, 1.919, 18.791], [0.334, 3.986, 21.464], [6.592, 2.956, 15.362], [7.991, 0.049, 15.545], [7.686, 4.005, 19.387], [5.587, 8.119, 21.178], [3.659, 8.79, 16.78], [2.083, 5.399, 20.984], [1.262, 4.794, 16.767], [0.226, 5.95, 15.48], [7.332, 2.544, 22.992], [7.334, 9.236, 21.459], [9.081, 2.873, 21.176], [2.008, 4.976, 18.522], [9.083, 8.119, 21.175], [0.333, 9.234, 21.461], [7.329, 0.102, 22.934], [0.036, 4.272, 19.294], [9.333, 5.986, 18.891], [3.456, 9.12, 19.311], [9.08, 1.399, 22.562], [5.582, 2.873, 21.178], [1.899, 0.5, 18.915], [5.586, 5.401, 20.986], [1.498, 10.141, 17.085], [3.951, 5.19, 15.158], [9.264, 2.528, 18.846], [5.886, 2.718, 18.092], [3.836, 0.1, 22.932], [2.086, 2.87, 21.173], [0.334, 2.543, 22.985], [7.606, 4.661, 15.791], [5.581, 0.15, 20.974], [3.835, 7.794, 22.99], [3.989, 5.487, 12.611], [2.084, 8.12, 21.175], [3.266, 6.452, 17.909], [5.586, 6.648, 22.572], [3.452, 0.808, 11.122], [4.627, 6.979, 16.178], [5.582, 1.395, 22.562], [7.282, 6.508, 19.219], [3.876, 3.987, 19.215], [0.326, 0.102, 22.932], [4.988, 9.811, 18.224], [6.873, 9.335, 19.279], [1.994, 8.143, 18.036], [3.851, 1.052, 18.646], [1.968, 1.428, 14.766], [0.678, 9.329, 19.26], [7.331, 5.353, 22.95], [9.083, 6.65, 22.571], [3.831, 2.542, 22.992], [3.834, 3.986, 21.466], [2.081, 0.147, 20.979], [3.522, 2.847, 16.844], [3.834, 5.352, 22.941], [0.099, 10.216, 14.655], [7.657, 8.725, 13.402], [4.296, 2.496, 18.188], [9.073, 10.392, 12.803], [2.732, 3.319, 12.625], [5.101, 6.342, 11.857], [4.47, 7.722, 11.701], [8.616, 0.797, 18.045], [0.493, 1.25, 14.516], [2.464, 9.602, 14.63], [9.082, 5.616, 16.949], [9.77, 9.589, 16.686], [3.85, 2.549, 14.956], [8.75, 8.039, 17.952], [9.758, 1.927, 13.881], [4.104, 3.951, 12.42], [6.008, 5.398, 16.985], [0.76, 6.648, 18.844], [7.154, 6.112, 14.492], [8.584, 3.14, 17.062], [3.302, 7.486, 14.46]]}, "structure_after_r2SCAN": {"cell_angstrom": [10.5, 10.5, 28.0], "elements": "O O Si O O O O Si O O O Si O O O Si O Si Si O O O O O O O Si O Si Si O O O Si O O Si O Si O Si O O O O Si O O Si O Si O O O O Si O O Si O O Si Si O O Si Si O Si Si O O O Hf O Hf O Hf Hf Hf Hf Hf O O O O O Hf O O O O O O O Hf O Hf O Hf O Hf O O Hf O Hf O Hf O O O Hf O O O O Hf O O O O O Hf O Hf Hf O O O Hf O Hf O O O O Hf O Hf O O O O O Be Ce O Be O O Be Ce O Ce Ce O O Be O O O O O", "tags": "01110110011110011111010011011001010100000110011000001100011110110000110111122212122222121112121122212221112212111122212212121121121111112222212111111111111111111111", "positions_angstrom": [[8.967, 6.445, 8.049], [-0.013, 3.638, 12.062], [7.253, 7.531, 18.122], [4.962, 7.112, 9.288], [9.405, 0.626, 7.935], [7.871, 3.032, 12.288], [8.923, 5.037, 10.102], [9.169, 3.607, 6.18], [5.308, 5.463, 5.221], [6.032, 7.628, 17.069], [0.869, 7.45, 16.067], [7.974, 7.033, 13.693], [5.731, -0.098, 16.324], [7.286, 8.563, 7.813], [1.901, 3.538, 7.462], [1.38, 2.939, 11.653], [9.103, 0.132, 10.676], [2.048, 4.338, 8.859], [9.952, 10.32, 9.298], [3.246, 9.206, 9.606], [4.008, 9.13, 7.302], [3.629, 4.767, 9.097], [6.119, 5.39, 7.654], [0.86, 5.498, 8.722], [5.33, 8.062, 14.566], [8.556, 6.303, 12.363], [3.455, 10.267, 8.297], [4.2, 0.206, 14.183], [4.567, 8.371, 10.262], [6.698, 5.622, 6.102], [3.082, 10.198, 5.14], [1.03, 10.454, 9.774], [2.336, 0.606, 7.473], [1.964, 0.116, 11.16], [7.866, 4.524, 5.755], [1.082, 1.354, 11.814], [9.377, 0.523, 6.308], [7.292, 7.122, 5.746], [1.704, 3.716, 5.859], [3.676, 7.601, 5.006], [1.979, 0.696, 5.878], [5.586, 9.656, 10.51], [9.227, 7.351, 14.684], [3.804, 6.419, 7.186], [4.608, 0.813, 8.82], [6.464, 2.206, 12.284], [6.801, 0.721, 12.917], [8.884, 2.026, 5.856], [8.414, 7.812, 8.723], [9.402, 3.874, 7.765], [4.685, 5.792, 8.377], [0.396, 0.261, 5.731], [1.72, 3.386, 10.128], [9.196, 4.317, 14.25], [2.661, 4.949, 5.296], [9.754, 5.168, 8.67], [0.123, 4.007, 5.498], [1.93, 9.477, 12.307], [2.913, 5.698, 13.641], [6.316, 5.544, 11.21], [7.796, 7.434, 10.155], [7.172, 8.71, 6.179], [9.295, 3.222, 13.053], [5.987, 1.816, 10.772], [8.358, 9.813, 5.81], [4.127, 9.036, 5.685], [3.829, 6.07, 5.603], [2.122, 2.226, 5.302], [7.84, 5.987, 10.928], [4.95, 0.651, 10.377], [5.762, 9.239, 5.513], [9.712, 8.762, 8.922], [5.177, 2.996, 12.864], [7.202, 1.348, 16.414], [1.323, 5.504, 13.614], [3.841, 8.75, 21.144], [0.34, 4.869, 22.623], [2.088, 0.914, 22.247], [6.037, 9.785, 14.352], [7.337, 3.506, 21.154], [5.835, 4.267, 18.526], [2.09, 6.166, 22.252], [9.079, 4.916, 20.672], [7.341, 7.314, 22.678], [9.077, -0.334, 20.66], [0.339, 7.312, 22.674], [0.594, 1.435, 18.555], [0.339, 3.503, 21.149], [6.696, 2.662, 14.998], [7.984, -0.207, 15.117], [7.612, 3.501, 19.095], [5.592, 7.636, 20.863], [3.68, 8.397, 16.543], [2.088, 4.915, 20.668], [1.158, 4.48, 16.277], [0.102, 5.733, 15.195], [7.337, 2.061, 22.676], [7.339, 8.752, 21.144], [9.086, 2.39, 20.86], [2.068, 4.409, 17.98], [9.088, 7.636, 20.86], [0.338, 8.751, 21.145], [7.334, -0.381, 22.618], [0.034, 3.82, 18.903], [9.399, 5.591, 18.627], [3.484, 8.685, 19.01], [9.085, 0.915, 22.246], [5.587, 2.389, 20.862], [1.919, 0.075, 18.625], [5.59, 4.918, 20.67], [1.517, 9.787, 16.762], [3.774, 4.854, 14.78], [9.253, 2.124, 18.565], [5.771, 2.374, 17.624], [3.84, -0.384, 22.617], [2.091, 2.386, 20.857], [0.339, 2.059, 22.669], [7.553, 4.382, 15.578], [5.586, -0.334, 20.658], [3.84, 7.311, 22.674], [3.84, 5.364, 12.291], [2.089, 7.636, 20.86], [3.278, 5.983, 17.488], [5.591, 6.165, 22.256], [3.473, 0.809, 11.102], [4.657, 6.632, 15.808], [5.587, 0.912, 22.247], [7.274, 6.077, 18.838], [3.916, 3.556, 18.986], [0.331, -0.382, 22.616], [5.014, 9.412, 17.939], [6.847, 8.854, 18.966], [2.018, 7.682, 17.774], [3.847, 0.654, 18.257], [1.854, 1.33, 14.667], [0.707, 8.874, 18.92], [7.336, 4.869, 22.634], [9.088, 6.166, 22.256], [3.836, 2.058, 22.676], [3.839, 3.503, 21.15], [2.086, -0.336, 20.664], [3.137, 2.788, 16.84], [3.839, 4.868, 22.626], [0.087, 10.008, 14.345], [7.474, 8.537, 13.186], [4.204, 2.173, 17.926], [8.887, 10.231, 12.755], [2.651, 3.217, 12.626], [5.017, 6.256, 11.69], [4.47, 7.687, 11.685], [8.623, 0.417, 17.649], [0.441, 1.041, 14.24], [2.515, 9.342, 14.463], [9.043, 5.312, 16.684], [9.783, 9.226, 16.389], [3.6, 2.449, 14.824], [8.819, 7.686, 17.703], [9.668, 1.771, 13.718], [4.031, 3.826, 12.295], [5.892, 4.996, 16.684], [0.815, 6.165, 18.479], [6.949, 6.018, 14.464], [8.553, 2.834, 16.814], [3.1, 7.169, 14.293]]}, "run_times": ["melt and quench of 2 cells with the learned potential PET-MAD, 64 runs (164 atoms): 2,115 to 5,025 s each on 4 vCPUs (AMD EPYC, Intel Xeon).", "r²SCAN relaxation, 128 runs (164 atoms): 393 to 2,494 s each on 16 vCPUs (AMD EPYC, Intel Xeon).", "HSE06 single point, 4 runs (164 atoms): 397 to 763 s each on 16 vCPUs (AMD EPYC)."]}